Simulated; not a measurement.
{"formula": "Ti2Rh5Ir", "space_group": "Pbam", "property": "electric field gradients and quadrupole couplings", "method": {"name": "r²SCAN", "program": "dft", "known_error": "These runs use's own PAW data, which differ from the ground state's."}, "notes": ["The gradients are for atoms at rest. Vzz is the tensor's principal value of largest size. A coupling is the size of eQVzz/h, for the isotope's tabulated quadrupole moment Q (Stone, IAEA, INDC(NDS)-0833, 2021). A site's number counts its element's sites in the structure's order.", "Spin–orbit coupling is left out, which can move the gradients at and beside Ir. In our tests it moved some heavy elements' by next to nothing, and Bi's in Bi₂Se₃ by over half."], "caution": "Some of these results are doubtful; see the notes after them.", "values": {"sites": {"Ti": {"Vzz_1e21_V_per_m2": 0.27, "asymmetry": 0.45, "isotope": "49Ti", "quadrupole_coupling_size_MHz": 1.59, "highest_NQR_line_MHz": 0.333}, "Rh1": {"Vzz_1e21_V_per_m2": -3.38, "asymmetry": 0.06}, "Rh2": {"Vzz_1e21_V_per_m2": -3.22, "asymmetry": 0.15}, "Rh3": {"Vzz_1e21_V_per_m2": -3.47, "asymmetry": 0.08}, "Ir": {"Vzz_1e21_V_per_m2": -7.06, "asymmetry": 0.16, "Vzz_axis": "at 46° to its shortest bond (to Rh)", "isotope": "191Ir", "quadrupole_coupling_size_MHz": 139, "highest_NQR_line_MHz": 69.9}}}, "structure": {"cell": {"a": 5.412, "b": 10.826, "c": 3.823}, "sites": [["Ti", "4g", 0.2493, 0.3752, 0], ["Rh", "2b", 0, 0, 0.5], ["Rh", "4g", 0.2503, 0.6245, 0], ["Rh", "4h", 0.0003, 0.2509, 0.5], ["Ir", "2d", 0, 0.5, 0.5]], "relaxed_in": "r²SCAN", "starting_structure": "a calculated one from the Alexandria database"}, "ground_state": {"method": "r²SCAN", "program": "dft", "energy_above_hull_meV_per_atom": 0, "magnetic_order": "none"}, "notes_on_the_results": {"notes": ["At Ir, a coarser mesh of k-points changes the gradient by 10%.", "By Löwdin's projections in the DFT code, Ir's d orbitals hold 7.92 electrons, and dxy + dx²−y² − (dxz + dyz)/2 − dz² is +0.06, with z along the axis of Vzz. These counts move charge from anions to cations, so they compare only between sites with like neighbours, and to about 0.03 electron. A positive imbalance makes Vzz more positive, but uneven p orbitals, which aren't counted, often outweigh it.", "The gradient at Ir is less sure than the known error says.", "At Ti, Rh1, Rh2 and Rh3, a coarser mesh of k-points may change the gradient by up to a quarter, or by 0.04 × 10²¹ V/m² where it is small."]}, "run_times": {"this_property": ["r²SCAN single point with electric field gradients (16 atoms, 840 k-points): 2.0 min on 4 vCPUs (Intel Xeon).", "r²SCAN single point with electric field gradients on a coarser k-mesh as a check (16 atoms, 420 k-points): 1.9 min on 4 vCPUs (Intel Xeon).", "r²SCAN single point (16 atoms, 420 k-points): 20 s on 16 vCPUs (AMD EPYC).", "Together these used 21 vCPU-minutes."]}}